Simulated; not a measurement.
{"formula": "BaCoGa", "space_group": "P2_1/m", "property": "one free layer's structure and bands, and the energy to peel it off the crystal", "method": {"name": "r²SCAN+rVV10", "program": "dft", "known_error": "Layers with moments or a Hubbard U are all but untested against measurement, and in our tests of r²SCAN+rVV10 on others its exfoliation energies lay within the wide scatter of measurements for three crystals and 35% under the one measurement for a fourth, and of gapless layers only graphene has been compared, whose work function it put 0.3 eV too low."}, "notes": ["The layer's values leave out spin–orbit coupling.", "The free layer keeps the order of spins that it has within the crystal, and no other was tried.", "r²SCAN can give a metal moments that the real one lacks, so the layer's may be false, and so may the bands that it has with them.", "The layer was relaxed with about 14 Å of vacuum between its images, keeping its symmetry, and wasn't tested for distortions or unstable vibrations. Its cell is converged to about 0.3% by its stress, with any steps made between relaxations in fixed cells.", "The space group and the ground state are the bulk crystal's, as are the sizes of the errors in the later notes, though their warnings about the method hold for the layer too.", "The remaining notes are on the crystal's structure and ground state.", "r²SCAN puts the magnetic metals Cr, Fe and Co too low in energy beside many of their compounds, so one that has been made can seem unstable, most of all where that element is among its competing phases.", "r²SCAN+rVV10 can give a metal moments that are too large, or that the real one lacks, and can choose the wrong order."], "caution": "Some of these results are doubtful; see the notes after them.", "values": {"exfoliation_energy_meV_per_Å2": 33.0, "exfoliation_energy_meV_per_atom": 104, "layer_band_gap_eV": 0.0, "layer_states_at_fermi_level_per_eV_per_atom": 0.55, "layer_work_function_eV": 2.44, "layer_magnetic_order": "ferromagnetic", "layer_net_moment_μB_per_formula_unit": 1.4, "layer_thickness_between_outermost_nuclei_Å": 5.16, "layer_strain_when_freed_percent": {"least": 0.2, "greatest": 0.4}, "layer_spacing_in_the_crystal_Å": 9.27, "shortest_contact_between_layers_Å": 4.96}, "structure": {"free_layer": {"layer_group_in_its_standard_setting": "p2_1/m11", "cell": {"a": 4.092, "b": 4.643, "gamma": 90.0}, "columns": ["element", "x", "y", "height_Å", "moment_within_its_sphere_μB"], "atoms": [["Ba", 0.25, 0.8476, -2.582, -0.03], ["Ba", 0.75, 0.1524, 2.582, -0.03], ["Co", 0.75, 0.8839, -0.087, 1.58], ["Co", 0.25, 0.1161, 0.087, 1.58], ["Ga", 0.75, 0.381, -0.791, -0.01], ["Ga", 0.25, 0.619, 0.791, -0.01]], "relaxed_in": "r²SCAN+rVV10"}, "bulk_crystal": {"cell": {"a": 4.636, "b": 4.076, "c": 9.324, "beta": 96.35}, "sites": [["Ba", "2e", 0.2189, 0.25, 0.2854], ["Co", "2e", 0.8804, 0.25, 0.9911], ["Ga", "2e", 0.361, 0.25, 0.9167]], "relaxed_in": "r²SCAN+rVV10", "starting_structure": "a calculated one from the Alexandria database"}}, "ground_state": {"method": "r²SCAN+rVV10", "program": "dft", "energy_above_hull_meV_per_atom": 167, "magnetic_order": "ferromagnetic"}, "notes_on_the_results": {"notes": ["Those differ slightly, which adds to the error of any difference between the runs, and can by itself fail a check.", "The shortest contact between the crystal's layers is Ba–Ba, which may be partly a chemical bond, unlike those in the van der Waals crystals of our tests."]}, "run_times": {"this_property": ["r²SCAN+rVV10 single point, 3 runs (6 atoms, 1,176 k-points, spin-polarised): 49 to 82 s each on 16 vCPUs, summing to 3.5 min.", "r²SCAN+rVV10 single point, 2 runs (6 atoms, 168 k-points, spin-polarised, cell with vacuum): 32 to 60 s each on 16 vCPUs.", "r²SCAN+rVV10 relaxation in a fixed cell, 4 runs (6 atoms, 168 k-points, spin-polarised, cell with vacuum): from 66 s (3 steps) to 2.9 min (4 steps) on 16 vCPUs, summing to 6.3 min.", "r²SCAN+rVV10 single point with band energies (6 atoms, 168 k-points, bands at 185 k-points, spin-polarised, cell with vacuum): 62 s on 16 vCPUs (AMD EPYC).", "Together these used 3.3 vCPU-hours."]}}